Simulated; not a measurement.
{"formula": "Zr2Te3", "space_group": "C2/c", "property": "Bader charges", "method": {"name": "r²SCAN+rVV10, with Bader's analysis of the density", "program": "our DFT code", "known_error": "In our tests on over 100 crystals, our DFT code's and VASP's mean charges of an element differed by 0.01 e in the median, and by about 0.3 e at most, in perchlorates, where our DFT code's match a calculation with all the electrons."}, "notes": ["A Bader charge is not an oxidation state: in a salt it's usually smaller, and in an alloy it also counts how the atoms share the space.", "Our own script averages the atoms' charges, and gives any maximum of the density on a bond between two like atoms of a non-metal or metalloid to those atoms.", "Electrons between the atoms, as in an electride, count as an atom's unless the density has a maximum there.", "The values leave out spin–orbit coupling."], "values": {"mean_charges_e": {"Zr": 1.61, "Te": -1.07}, "mean_basin_volumes_Å3": {"Zr": 15.7, "Te": 36.3}}, "structure": {"cell": {"a": 7.106, "b": 12.104, "c": 6.919, "beta": 109.17}, "sites": [["Zr", "4e", 0, 0.2411, 0.25], ["Zr", "4e", 0, 0.9216, 0.25], ["Te", "4c", 0.25, 0.25, 0], ["Te", "8f", 0.2283, 0.4222, 0.4986]], "relaxed_in": "r²SCAN+rVV10", "starting_structure": "a calculated one from the Alexandria database"}, "ground_state": {"method": "r²SCAN+rVV10", "program": "our DFT code", "energy_above_hull_meV_per_atom": 91, "magnetic_order": "none"}, "notes_on_the_results": {"notes": ["The remaining notes are on the crystal's structure and ground state.", "Another structure of this formula, one from the Materials Project in space group R-3, lies 89 meV per atom below the crystal."]}, "run_times": {"this_property": ["Our DFT code, r²SCAN+rVV10 single point with Bader charges (10 atoms, 288 k-points): 29 s on 16 vCPUs (Intel Xeon)."]}}